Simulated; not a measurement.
{"formula": "C13H22O3", "space_group": "P2_1", "property": "electric field gradients and quadrupole couplings", "method": {"name": "r²SCAN+rVV10", "program": "dft", "known_error": "In our tests on 74 crystals, 83 quadrupole couplings of various elements lay typically 10% from the measured ones, and within 25% four times in five, though small ones can be far off."}, "notes": ["The gradients are for atoms at rest. Vzz is the tensor's principal value of largest size. A coupling is the size of eQVzz/h, for the isotope's tabulated quadrupole moment Q (Stone, IAEA, INDC(NDS)-0833, 2021). A site's number counts its element's sites in the structure's order.", "Our tests had no ²H. Where water or a CH₃, NH₃ or NH₄ group turns, a measured coupling is an average, and can be far smaller.", "The remaining notes are on the crystal's structure and ground state.", "In a crystal of molecules, the gap in r²SCAN+rVV10 was typically 35 to 45% narrower than by G₀W₀ in our tests."], "caution": "Some of these results are doubtful; see the notes after them.", "values": {"sites": {"C1": {"Vzz_1e21_V_per_m2": 0.32, "asymmetry": 0.86}, "C2": {"Vzz_1e21_V_per_m2": 0.63, "asymmetry": 0.79}, "C3": {"Vzz_1e21_V_per_m2": -0.31, "asymmetry": 0.71}, "C4": {"Vzz_1e21_V_per_m2": -0.33, "asymmetry": 0.98}, "C5": {"Vzz_1e21_V_per_m2": -0.35, "asymmetry": 0.25}, "C6": {"Vzz_1e21_V_per_m2": 0.58, "asymmetry": 0.71}, "C7": {"Vzz_1e21_V_per_m2": 3.52, "asymmetry": 0.27}, "C8": {"Vzz_1e21_V_per_m2": 4.98, "asymmetry": 0.12}, "C9": {"Vzz_1e21_V_per_m2": -0.97, "asymmetry": 0.99}, "C10": {"Vzz_1e21_V_per_m2": 0.4, "asymmetry": 0.49}, "C11": {"Vzz_1e21_V_per_m2": -0.43, "asymmetry": 0.56}, "C12": {"Vzz_1e21_V_per_m2": 3.91, "asymmetry": 0.99}, "C13": {"Vzz_1e21_V_per_m2": -1.02, "asymmetry": 0.51}, "H1": {"Vzz_1e21_V_per_m2": 2.84, "asymmetry": 0.02, "isotope": "2H", "quadrupole_coupling_size_MHz": 0.196, "highest_NQR_line_MHz": 0.148}, "H2": {"Vzz_1e21_V_per_m2": 2.73, "asymmetry": 0.02, "isotope": "2H", "quadrupole_coupling_size_MHz": 0.189, "highest_NQR_line_MHz": 0.142}, "H3": {"Vzz_1e21_V_per_m2": 2.84, "asymmetry": 0.03, "isotope": "2H", "quadrupole_coupling_size_MHz": 0.196, "highest_NQR_line_MHz": 0.149}, "H4": {"Vzz_1e21_V_per_m2": 2.71, "asymmetry": 0.03, "isotope": "2H", "quadrupole_coupling_size_MHz": 0.187, "highest_NQR_line_MHz": 0.142}, "H5": {"Vzz_1e21_V_per_m2": 2.74, "asymmetry": 0.02, "isotope": "2H", "quadrupole_coupling_size_MHz": 0.189, "highest_NQR_line_MHz": 0.143}, "H6": {"Vzz_1e21_V_per_m2": 2.83, "asymmetry": 0.04, "isotope": "2H", "quadrupole_coupling_size_MHz": 0.196, "highest_NQR_line_MHz": 0.149}, "H7": {"Vzz_1e21_V_per_m2": 2.75, "asymmetry": 0.02, "isotope": "2H", "quadrupole_coupling_size_MHz": 0.19, "highest_NQR_line_MHz": 0.144}, "H8": {"Vzz_1e21_V_per_m2": 2.77, "asymmetry": 0.02, "isotope": "2H", "quadrupole_coupling_size_MHz": 0.192, "highest_NQR_line_MHz": 0.145}, "H9": {"Vzz_1e21_V_per_m2": 2.72, "asymmetry": 0.02, "isotope": "2H", "quadrupole_coupling_size_MHz": 0.188, "highest_NQR_line_MHz": 0.142}, "H10": {"Vzz_1e21_V_per_m2": 2.81, "asymmetry": 0.04, "isotope": "2H", "quadrupole_coupling_size_MHz": 0.194, "highest_NQR_line_MHz": 0.147}, "H11": {"Vzz_1e21_V_per_m2": 2.79, "asymmetry": 0.08, "isotope": "2H", "quadrupole_coupling_size_MHz": 0.193, "highest_NQR_line_MHz": 0.148}, "H12": {"Vzz_1e21_V_per_m2": 2.8, "asymmetry": 0.03, "isotope": "2H", "quadrupole_coupling_size_MHz": 0.193, "highest_NQR_line_MHz": 0.146}, "H13": {"Vzz_1e21_V_per_m2": 2.69, "asymmetry": 0.06, "isotope": "2H", "quadrupole_coupling_size_MHz": 0.186, "highest_NQR_line_MHz": 0.142}, "H14": {"Vzz_1e21_V_per_m2": 2.67, "asymmetry": 0.08, "isotope": "2H", "quadrupole_coupling_size_MHz": 0.184, "highest_NQR_line_MHz": 0.142}, "H15": {"Vzz_1e21_V_per_m2": 2.66, "asymmetry": 0.07, "isotope": "2H", "quadrupole_coupling_size_MHz": 0.184, "highest_NQR_line_MHz": 0.142}, "H16": {"Vzz_1e21_V_per_m2": 2.67, "asymmetry": 0.02, "isotope": "2H", "quadrupole_coupling_size_MHz": 0.184, "highest_NQR_line_MHz": 0.139}, "H17": {"Vzz_1e21_V_per_m2": 2.62, "asymmetry": 0.03, "isotope": "2H", "quadrupole_coupling_size_MHz": 0.181, "highest_NQR_line_MHz": 0.137}, "H18": {"Vzz_1e21_V_per_m2": 2.72, "asymmetry": 0.04, "isotope": "2H", "quadrupole_coupling_size_MHz": 0.188, "highest_NQR_line_MHz": 0.142}, "H19": {"Vzz_1e21_V_per_m2": 2.77, "asymmetry": 0.04, "isotope": "2H", "quadrupole_coupling_size_MHz": 0.192, "highest_NQR_line_MHz": 0.146}, "H20": {"Vzz_1e21_V_per_m2": 2.72, "asymmetry": 0.03, "isotope": "2H", "quadrupole_coupling_size_MHz": 0.188, "highest_NQR_line_MHz": 0.142}, "H21": {"Vzz_1e21_V_per_m2": 2.69, "asymmetry": 0.03, "isotope": "2H", "quadrupole_coupling_size_MHz": 0.186, "highest_NQR_line_MHz": 0.141}, "H22": {"Vzz_1e21_V_per_m2": 3.4, "asymmetry": 0.15, "isotope": "2H", "quadrupole_coupling_size_MHz": 0.235, "highest_NQR_line_MHz": 0.185}, "O1": {"Vzz_1e21_V_per_m2": -13.9, "asymmetry": 0.17, "Vzz_axis": "at 89° to its shortest bond (to C)", "isotope": "17O", "quadrupole_coupling_size_MHz": 8.63, "highest_NQR_line_MHz": 2.58}, "O2": {"Vzz_1e21_V_per_m2": 15.0, "asymmetry": 0.47, "Vzz_axis": "at 34° to its shortest bond (to C)", "isotope": "17O", "quadrupole_coupling_size_MHz": 9.26, "highest_NQR_line_MHz": 2.67}, "O3": {"Vzz_1e21_V_per_m2": -16.5, "asymmetry": 0.94, "Vzz_axis": "at 90° to the line to its nearest atom, an H", "isotope": "17O", "quadrupole_coupling_size_MHz": 10.2, "highest_NQR_line_MHz": 2.74}}}, "structure": {"cell": {"a": 8.267, "b": 7.103, "c": 9.847, "beta": 105.72}, "sites": [["C", "2a", 0.0079, 0, 0.3708], ["C", "2a", 0.0938, 0.7922, 0.7614], ["C", "2a", 0.1024, 0.4938, 0.8919], ["C", "2a", 0.1266, 0.5798, 0.7556], ["C", "2a", 0.1615, 0.2914, 0.9169], ["C", "2a", 0.3107, 0.5486, 0.7452], ["C", "2a", 0.3241, 0.6087, 0.5988], ["C", "2a", 0.3342, 0.2064, 0.6741], ["C", "2a", 0.3363, 0.7404, 0.2655], ["C", "2a", 0.347, 0.282, 0.925], ["C", "2a", 0.3922, 0.3517, 0.7919], ["C", "2a", 0.4062, 0.5457, 0.2786], ["C", "2a", 0.4121, 0.8618, 0.17], ["H", "2a", -0.0008, 0.3473, 0.6192], ["H", "2a", 0.0305, 0.0066, 0.1106], ["H", "2a", 0.0012, 0.5622, 0.5302], ["H", "2a", 0.0284, 0.317, 0.2191], ["H", "2a", 0.0883, 0.1984, 0.834], ["H", "2a", 0.0923, 0.8623, 0.6625], ["H", "2a", 0.1328, 0.0337, 0.3597], ["H", "2a", 0.1417, 0.2407, 0.0159], ["H", "2a", 0.1723, 0.5783, 0.9822], ["H", "2a", 0.1905, 0.8595, 0.8455], ["H", "2a", 0.2047, 0.1635, 0.6607], ["H", "2a", 0.1999, 0.731, 0.2272], ["H", "2a", 0.2509, 0.5152, 0.5169], ["H", "2a", 0.2708, 0.7499, 0.5757], ["H", "2a", 0.3485, 0.2563, 0.5733], ["H", "2a", 0.3684, 0.8024, 0.3711], ["H", "2a", 0.3876, 0.6481, 0.8213], ["H", "2a", 0.362, 0.8132, 0.0613], ["H", "2a", 0.3693, 1.0064, 0.1735], ["H", "2a", 0.396, 0.1388, 0.9479], ["H", "2a", 0.4153, 0.3689, 1.0143], ["H", "2a", 0.4471, 0.208, 0.3589], ["O", "2a", 0.3246, 0.4011, 0.2715], ["O", "2a", 0.4285, 0.0322, 0.706], ["O", "2a", 0.4902, 0.6054, 0.5838]], "relaxed_in": "r²SCAN+rVV10", "starting_structure": "a measured one from the Crystallography Open Database"}, "ground_state": {"method": "r²SCAN+rVV10", "program": "dft", "energy_above_hull_meV_per_atom": 107, "magnetic_order": "none"}, "notes_on_the_results": {"notes": ["By Löwdin's projections, O1's p orbital along the axis of Vzz holds 1.81 electrons, and the two across it 1.48 each on average; O2's p orbital along the axis of Vzz holds 1.28 electrons, and the two across it 1.70 each on average; O3's p orbital along the axis of Vzz holds 1.91 electrons, and the two across it 1.50 each on average. These counts move charge from anions to cations, so they compare only between sites with like neighbours, and to about 0.03 electron. In our tests such counts followed large changes of a gradient, but not always those of about 10%.", "Where the asymmetry is near 1, Vzz's sign and axis say little.", "The remaining notes are on the crystal's structure and ground state.", "Its volume ends 5% smaller than in the measured structure from which it began. The calculation leaves out thermal and zero-point expansion."]}, "run_times": {"this_property": ["r²SCAN+rVV10 single point with electric field gradients (76 atoms, 72 k-points): 18 s on 16 vCPUs (AMD EPYC).", "r²SCAN+rVV10 single point (76 atoms, 72 k-points): 64 s on 16 vCPUs (Intel Xeon).", "Together these used 22 vCPU-minutes."]}}